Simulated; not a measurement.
{"material": "amorphous Sr₀.₉Hf₀.₁O₁.₁ on monolayer WS₂", "family": "amorphous insulators on monolayer channels", "design": {"channel": "WS2", "host": "Sr", "guest": "Hf", "share": 0.1, "nitrogen": 0}, "what": "one periodic stack of partly crystallised Sr₀.₉Hf₀.₁O₁.₁ and monolayer WS₂, with two interfaces", "formula": "Hf5Sr47W12H8O61S24", "method": "A stack is periodic, with one perfect trigonal prismatic sheet of 12 formula units between the two faces of a film of the insulator. The film was melted and quenched alone by the learned potential PET-MAD, with every mass set to 25 u, and four hydrogens on each face, which extra anions balance (two H₂O in an oxide). Restraints kept it within 21 Å, the anions apart, and each hydrogen on an anion near its face. That potential, with D3's dispersion, laid the sheet on the film and set the stack's height. Then r²SCAN+rVV10 relaxed its atoms for up to about eight steps at Γ, and r²SCAN at one other k-point lined up the sheet and the film's middle by the potentials at their atoms. The insulator's edges are medians over 6 cells of the glass alone, which PET-MAD quenched and r²SCAN relaxed. They are from PBE0 with 1/ε∞ of exact exchange, in one snapshot of PET-MAD's zero-point and 300 K vibrations. The sheet is cut from the 2H crystal, as r²SCAN+rVV10 relaxes that. Its edges are the free sheet's in HSE06, each moved as spin–orbit coupling moves r²SCAN's. The code is our DFT code, but for the crystal, the spin–orbit shifts and the glass's ε∞, which are VASP's.", "check_against_measurements": {"summary": "This method failed its check, against 20 barriers for holes by photoemission on MoS₂ and WS₂ of one or more layers. A change of insulator was 1.31 eV off (root mean square), where 0.5 was allowed and predicting no change gives 1.28. The values were 1.0 eV off, and the worst, one each of TiO₂ and ZnO, 2.5 eV. Three changes of channel on silica were 0.95 eV off, against 0.57. Six conduction edges by internal photoemission were from 0.4 eV too low to 1.4 eV too high. These figures are from before hydrogen was tethered to the anions in the melt. The channel's gap, which the barrier for electrons subtracts, is unchecked, as are the density, the permittivity and the bonds.", "properties": {}}, "caveats": ["The barriers rest on the dipoles of the film's faces, which the potential and the assumed amount of hydrogen set, and the standard errors leave that out. The potential feels no long-range field, and nothing keeps a film unpolarised. So a stack's barriers are for the film's middle, between faces whose own can differ by 2 eV. An insulator that is grown on a sheet may meet it quite differently, and its screening of the sheet's gap isn't included.", "A stack has a gap if r²SCAN gives it over 0.3 eV at its one k-point. The others are averaged in, and the mean is unsound if they are the majority.", "By our own rule, a cell is partly crystallised if its cations' strongest Bragg peak is over half a perfect crystal's. Glassy ones have 0.15 to 0.4 of it, and some lie between.", "The hybrid's gaps of these glasses can miss those of real films by about 2 eV either way. Silica's is 9.9 eV against a measured 8.9 (Afanas'ev and Stesmans, 2000).", "The quick quench leaves defects in some films, such as molecules of water, or silicon with under four anions."], "this_stack": {"electron_barrier_ev": null, "hole_barrier_ev": null, "r2scan_gap_at_one_k_point_ev": 0.087}, "mean_of_all_stacks": {"electron_barrier_ev": null, "hole_barrier_ev": null, "percent_with_a_gap": 25.0}, "partly_crystallised": true, "strongest_bragg_peak_of_the_cations": 0.797, "closest_pair_across_without_hydrogen": {"atoms": "S–O", "angstrom": 3.04}, "hydrogens_on_no_anion": 0, "oxygens_with_two_or_more_hydrogens": 0, "quench_ps": 14.1, "structure_from_learned_potential": {"lattice_angstrom": [[10.97, 0.0, 0.0], [-5.485, 9.5, 0.0], [0.0, 0.0, 27.348]], "sites_fractional": [["W", 0.177, 0.6711, 0.0678], ["S", 0.8444, 0.339, 0.0122], ["S", 0.8446, 0.339, 0.1271], ["W", 0.3445, 0.007, 0.0677], ["S", 0.0094, 0.671, 0.0114], ["S", 0.013, 0.674, 0.1253], ["W", 0.1772, 0.1717, 0.0686], ["S", 0.8434, 0.8387, 0.0126], ["S", 0.8454, 0.8387, 0.1269], ["W", 0.3446, 0.5061, 0.0698], ["S", 0.0107, 0.1722, 0.0119], ["S", 0.0121, 0.1725, 0.1263], ["W", 0.511, 0.8376, 0.0692], ["S", 0.1781, 0.5038, 0.0116], ["S", 0.1774, 0.5074, 0.1264], ["W", 0.5112, 0.3374, 0.0695], ["S", 0.1773, 0.0063, 0.0109], ["S", 0.1782, 0.0058, 0.1255], ["W", 0.6775, 0.6725, 0.0703], ["S", 0.3453, 0.3395, 0.0122], ["S", 0.3451, 0.3386, 0.1256], ["W", 0.8458, 0.0055, 0.0698], ["S", 0.5114, 0.6708, 0.0129], ["S", 0.5108, 0.6728, 0.1271], ["W", 0.6777, 0.1733, 0.0697], ["S", 0.3456, 0.8385, 0.0109], ["S", 0.3418, 0.8391, 0.1237], ["W", 0.8454, 0.5049, 0.0697], ["S", 0.5129, 0.1739, 0.0114], ["S", 0.509, 0.1698, 0.1263], ["W", 0.0113, 0.8395, 0.0686], ["S", 0.6784, 0.505, 0.014], ["S", 0.6781, 0.505, 0.1269], ["W", 0.0108, 0.3387, 0.0694], ["S", 0.6803, 0.0073, 0.0138], ["S", 0.6769, 0.0047, 0.1265], ["Sr", 0.1268, 0.0234, 0.6757], ["Sr", 0.2368, 0.23, 0.7879], ["O", 0.3245, 0.9113, 0.4088], ["Sr", 0.6659, 0.2817, 0.5247], ["O", 0.6337, 0.0568, 0.3074], ["Sr", 0.8757, 0.3949, 0.7474], ["Sr", 0.2414, 0.9045, 0.7806], ["O", 0.8765, 0.1781, 0.5575], ["O", 0.1792, 0.0955, 0.5866], ["O", 0.3163, 0.9444, 0.6885], ["Sr", 0.3153, 0.0924, 0.4733], ["O", 0.0589, 0.5409, 0.3245], ["O", 0.7538, 0.8155, 0.3407], ["O", 0.317, 0.6066, 0.6946], ["O", 0.6168, 0.2991, 0.2396], ["O", 0.6878, 0.4573, 0.7272], ["O", 0.4458, 0.8643, 0.7936], ["Sr", 0.4052, 0.9777, 0.5981], ["Sr", 0.7679, 0.8379, 0.6382], ["O", 0.7633, 0.6621, 0.831], ["Sr", 0.5996, 0.0907, 0.3923], ["Sr", 0.5609, 0.912, 0.9144], ["O", 0.937, 0.0905, 0.6694], ["Sr", 0.7726, 0.1616, 0.6385], ["O", 0.2083, 0.371, 0.5965], ["O", 0.3605, 0.6875, 0.3607], ["Sr", 0.9403, 0.6297, 0.4716], ["Sr", 0.8805, 0.7224, 0.7529], ["Sr", 0.3043, 0.7825, 0.4869], ["Sr", 0.5023, 0.2017, 0.7052], ["Sr", 0.5175, 0.4164, 0.297], ["O", 0.3344, 0.502, 0.2692], ["Sr", 0.8759, 0.7007, 0.3082], ["Sr", 0.234, 0.573, 0.7855], ["Sr", 0.2031, 0.2766, 0.2304], ["Hf", 0.6034, 0.4215, 0.418], ["O", 0.1509, 0.5068, 0.8736], ["O", 0.674, 0.6451, 0.2518], ["O", 0.7214, 0.0192, 0.8421], ["O", 0.6708, 0.1138, 0.736], ["O", 0.5731, 0.567, 0.6208], ["O", 0.4813, 0.0512, 0.879], ["O", 0.092, 0.5478, 0.4261], ["O", 0.7466, 0.9917, 0.4391], ["Sr", 0.9408, 0.916, 0.4383], ["Sr", 0.1349, 0.6879, 0.6721], ["Hf", 0.5946, 0.0871, 0.8079], ["Sr", 0.2464, 0.0727, 0.3529], ["O", 0.1489, 0.2208, 0.8745], ["O", 0.1162, 0.3706, 0.509], ["O", 0.4709, 0.218, 0.3983], ["O", 0.4686, 0.6775, 0.5061], ["Sr", 0.9602, 0.2273, 0.4435], ["O", 0.0465, 0.3068, 0.7732], ["O", 0.5024, 0.3634, 0.4912], ["O", 0.4227, 0.8265, 0.2256], ["Sr", 0.602, 0.7507, 0.8145], ["O", 0.4858, 0.0292, 0.5142], ["O", 0.7492, 0.2887, 0.8236], ["Sr", 0.5912, 0.7357, 0.4064], ["Sr", 0.445, 0.0473, 0.2591], ["Sr", 0.3512, 0.4653, 0.8962], ["Sr", 0.1956, 0.4192, 0.3411], ["O", 0.5498, 0.7014, 0.9007], ["O", 0.9475, 0.4192, 0.6571], ["O", 0.5779, 0.9048, 0.6188], ["O", 0.6859, 0.7936, 0.728], ["Sr", 0.1301, 0.3459, 0.6804], ["Sr", 0.8679, 0.0671, 0.328], ["Sr", 0.5028, 0.534, 0.7116], ["Sr", 0.8325, 0.3174, 0.2747], ["O", 0.7348, 0.466, 0.3521], ["Sr", 0.9436, 0.2633, 0.8576], ["Hf", 0.2104, 0.7445, 0.3662], ["Sr", 0.7697, 0.5055, 0.6384], ["Sr", 0.3962, 0.3131, 0.6054], ["O", 0.8433, 0.5294, 0.5522], ["O", 0.8263, 0.8489, 0.5488], ["O", 0.4641, 0.474, 0.389], ["O", 0.0687, 0.6512, 0.7591], ["O", 0.2307, 0.8485, 0.3048], ["O", 0.3202, 0.1883, 0.2793], ["Hf", 0.917, 0.4718, 0.3808], ["O", 0.0717, 0.1298, 0.3831], ["O", 0.7257, 0.6322, 0.4456], ["O", 0.9506, 0.7628, 0.6572], ["O", 0.8765, 0.279, 0.3673], ["O", 0.7712, 0.3821, 0.4429], ["Sr", 0.8711, 0.0432, 0.7536], ["Sr", 0.4984, 0.8613, 0.7063], ["O", 0.1244, 0.8554, 0.4903], ["Sr", 0.6104, 0.4102, 0.8175], ["O", 0.5818, 0.2383, 0.6163], ["Sr", 0.3287, 0.446, 0.4678], ["Sr", 0.0345, 0.8396, 0.5682], ["O", 0.3222, 0.2771, 0.6953], ["O", 0.2193, 0.7204, 0.5819], ["Sr", 0.0318, 0.4711, 0.5684], ["O", 0.9359, 0.5682, 0.2383], ["O", 0.013, 0.2567, 0.2706], ["O", 0.4099, 0.4879, 0.8037], ["O", 0.1006, 0.1276, 0.4896], ["Sr", 0.5357, 0.7528, 0.2881], ["O", 0.0669, 0.9842, 0.7632], ["O", 0.4449, 0.1516, 0.7913], ["Sr", 0.6742, 0.9447, 0.5239], ["Sr", 0.1838, 0.6346, 0.2479], ["Sr", 0.6564, 0.6114, 0.5303], ["Sr", 0.7336, 0.6567, 0.9138], ["O", 0.5457, 0.4101, 0.9052], ["Sr", 0.3932, 0.6408, 0.5972], ["O", 0.0051, 0.7119, 0.3836], ["Hf", 0.0734, 0.1984, 0.5526], ["H", 0.6678, 0.6229, 0.2177], ["H", 0.6305, 0.3484, 0.2093], ["H", 0.8885, 0.5725, 0.2095], ["H", 0.4621, 0.8247, 0.1945], ["H", 0.4355, 0.106, 0.8789], ["H", 0.5406, 0.339, 0.927], ["H", 0.1332, 0.1452, 0.896], ["H", 0.1343, 0.5699, 0.8931]]}, "structure_after_r2scan": {"lattice_angstrom": [[10.97, 0.0, 0.0], [-5.485, 9.5, 0.0], [0.0, 0.0, 27.348]], "sites_fractional": [["W", 0.1494, 0.695, 0.0706], ["S", 0.8157, 0.361, 0.0139], ["S", 0.8157, 0.3611, 0.1292], ["W", 0.3163, 0.0287, 0.0699], ["S", 0.9817, 0.6938, 0.0133], ["S", 0.9836, 0.696, 0.1281], ["W", 0.1481, 0.1943, 0.0704], ["S", 0.8154, 0.8618, 0.0135], ["S", 0.8165, 0.8606, 0.1287], ["W", 0.3158, 0.5285, 0.0711], ["S", 0.9815, 0.1947, 0.0135], ["S", 0.9833, 0.1948, 0.1289], ["W", 0.4809, 0.8595, 0.0716], ["S", 0.1484, 0.5269, 0.0138], ["S", 0.1492, 0.5285, 0.1284], ["W", 0.4822, 0.3595, 0.0708], ["S", 0.1487, 0.0281, 0.0129], ["S", 0.1495, 0.0277, 0.1277], ["W", 0.6492, 0.695, 0.0711], ["S", 0.3162, 0.3617, 0.0134], ["S", 0.3159, 0.3611, 0.1278], ["W", 0.8176, 0.0282, 0.0717], ["S", 0.482, 0.6943, 0.0138], ["S", 0.4828, 0.6926, 0.1284], ["W", 0.6483, 0.1963, 0.0717], ["S", 0.3167, 0.8609, 0.013], ["S", 0.3145, 0.8624, 0.1278], ["W", 0.8167, 0.5276, 0.0715], ["S", 0.4836, 0.1952, 0.013], ["S", 0.4802, 0.1931, 0.1286], ["W", 0.9822, 0.8614, 0.0705], ["S", 0.6494, 0.5275, 0.0148], ["S", 0.6489, 0.527, 0.1282], ["W", 0.9818, 0.3606, 0.0714], ["S", 0.6502, 0.0295, 0.0156], ["S", 0.6489, 0.028, 0.1289], ["Sr", 0.1452, 0.0318, 0.6736], ["Sr", 0.2579, 0.2394, 0.7859], ["O", 0.3356, 0.8735, 0.4047], ["Sr", 0.6804, 0.285, 0.5257], ["O", 0.6319, 0.0474, 0.3099], ["Sr", 0.8969, 0.4051, 0.7465], ["Sr", 0.2619, 0.9135, 0.7787], ["O", 0.886, 0.1777, 0.5571], ["O", 0.1946, 0.1009, 0.5835], ["O", 0.3358, 0.9524, 0.6895], ["Sr", 0.3228, 0.1046, 0.4797], ["O", 0.0426, 0.501, 0.3183], ["O", 0.7255, 0.7799, 0.3324], ["O", 0.3353, 0.6152, 0.6945], ["O", 0.6012, 0.2527, 0.2358], ["O", 0.7074, 0.4668, 0.7272], ["O", 0.468, 0.8735, 0.7965], ["Sr", 0.4221, 0.9849, 0.5995], ["Sr", 0.7861, 0.8464, 0.6363], ["O", 0.7863, 0.6711, 0.8304], ["Sr", 0.5997, 0.0807, 0.3956], ["Sr", 0.5908, 0.9236, 0.9102], ["O", 0.9557, 0.098, 0.6681], ["Sr", 0.7892, 0.1685, 0.6384], ["O", 0.2227, 0.3769, 0.5963], ["O", 0.3484, 0.6404, 0.351], ["Sr", 0.9513, 0.6225, 0.4669], ["Sr", 0.9014, 0.7322, 0.751], ["Sr", 0.3168, 0.7905, 0.4882], ["Sr", 0.5216, 0.2105, 0.7054], ["Sr", 0.5001, 0.3639, 0.3018], ["O", 0.3263, 0.439, 0.2669], ["Sr", 0.8578, 0.671, 0.3091], ["Sr", 0.2564, 0.5836, 0.7848], ["Sr", 0.1872, 0.2152, 0.2328], ["Hf", 0.6042, 0.4099, 0.4196], ["O", 0.1792, 0.5167, 0.8743], ["O", 0.6587, 0.5805, 0.2493], ["O", 0.7478, 0.0292, 0.841], ["O", 0.6902, 0.1215, 0.7362], ["O", 0.5902, 0.5755, 0.6198], ["O", 0.518, 0.0753, 0.8825], ["O", 0.0961, 0.5207, 0.4189], ["O", 0.7495, 0.9807, 0.4374], ["Sr", 0.9437, 0.9186, 0.4506], ["Sr", 0.1532, 0.6966, 0.6719], ["Hf", 0.6192, 0.0979, 0.8074], ["Sr", 0.2301, 0.0233, 0.3601], ["O", 0.1745, 0.2313, 0.874], ["O", 0.1209, 0.3787, 0.5103], ["O", 0.4632, 0.2014, 0.4022], ["O", 0.4767, 0.6789, 0.5057], ["Sr", 0.9613, 0.2282, 0.445], ["O", 0.0704, 0.3175, 0.7724], ["O", 0.5128, 0.3638, 0.4932], ["O", 0.407, 0.7905, 0.2231], ["Sr", 0.6263, 0.7592, 0.814], ["O", 0.4954, 0.0315, 0.5146], ["O", 0.7734, 0.2987, 0.8229], ["Sr", 0.5878, 0.7209, 0.4038], ["Sr", 0.4341, 0.0099, 0.2641], ["Sr", 0.3805, 0.4742, 0.8925], ["Sr", 0.1731, 0.3736, 0.3373], ["O", 0.5821, 0.71, 0.9033], ["O", 0.9644, 0.4273, 0.6571], ["O", 0.5934, 0.9093, 0.6189], ["O", 0.7062, 0.8021, 0.7277], ["Sr", 0.1483, 0.3546, 0.6801], ["Sr", 0.8498, 0.0317, 0.3335], ["Sr", 0.5225, 0.5429, 0.7101], ["Sr", 0.8224, 0.2804, 0.2742], ["O", 0.7258, 0.439, 0.3518], ["Sr", 0.9698, 0.2742, 0.8553], ["Hf", 0.2106, 0.7049, 0.3648], ["Sr", 0.7852, 0.5132, 0.6376], ["Sr", 0.4122, 0.3202, 0.6039], ["O", 0.8587, 0.538, 0.5508], ["O", 0.8439, 0.8565, 0.5437], ["O", 0.4678, 0.4603, 0.3906], ["O", 0.0896, 0.6603, 0.7587], ["O", 0.22, 0.81, 0.3034], ["O", 0.3032, 0.135, 0.2848], ["Hf", 0.9101, 0.448, 0.3774], ["O", 0.0656, 0.1079, 0.3847], ["O", 0.7327, 0.6226, 0.4435], ["O", 0.9674, 0.7703, 0.6564], ["O", 0.8721, 0.2544, 0.3665], ["O", 0.7767, 0.3688, 0.4425], ["Sr", 0.8918, 0.0517, 0.7525], ["Sr", 0.5182, 0.8689, 0.7067], ["O", 0.1278, 0.8577, 0.4857], ["Sr", 0.6336, 0.4194, 0.816], ["O", 0.5984, 0.2454, 0.6168], ["Sr", 0.3286, 0.4459, 0.4665], ["Sr", 0.0482, 0.8379, 0.5669], ["O", 0.3411, 0.285, 0.6948], ["O", 0.2327, 0.7311, 0.5818], ["Sr", 0.0455, 0.4813, 0.5697], ["O", 0.9145, 0.534, 0.231], ["O", 0.9934, 0.2016, 0.2697], ["O", 0.4352, 0.4993, 0.8035], ["O", 0.1193, 0.1463, 0.489], ["Sr", 0.511, 0.686, 0.2818], ["O", 0.088, 0.994, 0.7614], ["O", 0.4673, 0.1584, 0.7929], ["Sr", 0.6807, 0.9451, 0.5235], ["Sr", 0.1595, 0.6191, 0.2466], ["Sr", 0.6682, 0.6139, 0.5284], ["Sr", 0.7657, 0.6648, 0.9122], ["O", 0.5745, 0.4198, 0.9058], ["Sr", 0.4075, 0.646, 0.5969], ["O", 0.0043, 0.6801, 0.3793], ["Hf", 0.0865, 0.208, 0.5531], ["H", 0.6354, 0.5571, 0.2154], ["H", 0.6359, 0.3356, 0.2158], ["H", 0.837, 0.5373, 0.2158], ["H", 0.4763, 0.8254, 0.1974], ["H", 0.4598, 0.1145, 0.8739], ["H", 0.5706, 0.3364, 0.9188], ["H", 0.1596, 0.1492, 0.8917], ["H", 0.1623, 0.5836, 0.8913]]}, "definitions": "The barrier for holes is the channel's valence edge less the insulator's, and that for electrons is the insulator's conduction edge less the channel's. By our own rule, the glass's valence edge passes over one filled level for every 20 anions, which in oxides usually puts it 0.2 to 0.7 eV under the highest, and with nitrogen can put it further. Its conduction edge passes over up to as many empty levels that are spread over fewer than ten atoms.", "notes_on_the_results": {"why_null": "Most of this design's stacks have no gap, so charge can cross their interfaces and pin the line-up. The mean barriers are left null, as are those of each stack with no gap."}, "run_times": ["r²SCAN and HSE06 on the channel in our DFT code, 2 runs (3 to 12 atoms): 22 to 28 s each on 16 vCPUs (AMD EPYC, Intel Xeon).", "melt, quench and vibrations of the glass with PET-MAD, 6 runs (101 atoms): 1,676 to 2,300 s each on 4 vCPUs (AMD EPYC).", "r²SCAN relaxation of the glass in our DFT code, 6 runs (101 atoms): 177 to 841 s each on 16 vCPUs (AMD EPYC, Intel Xeon).", "levels of the glass in our DFT code, once with HSE06 and twice with dielectric-dependent PBE0, 6 runs (101 atoms): 343 to 784 s each on 16 vCPUs (AMD EPYC).", "melt and quench of the film with PET-MAD, 16 runs (121 atoms): 1,746 to 2,391 s each on 4 vCPUs (AMD EPYC).", "relaxation of the sheet on the film with PET-MAD and D3, 16 runs (157 atoms): 181 to 822 s each on 4 vCPUs (AMD EPYC, Intel Xeon).", "r²SCAN+rVV10 relaxation of the stack in our DFT code, 16 runs (157 atoms): 100 to 412 s each on 16 vCPUs (AMD EPYC, Intel Xeon)."]}